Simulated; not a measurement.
{"formula": "LiTaSe3", "space_group": "C2", "property": "Bader charges", "method": {"name": "r²SCAN, with Bader's analysis of the density", "program": "our DFT code", "known_error": "In our tests on over 100 crystals, our DFT code's and VASP's mean charges of an element differed by 0.01 e in the median, and by about 0.3 e at most, in perchlorates, where our DFT code's match a calculation with all the electrons."}, "notes": ["Sites are numbered by element in the order of the structure's list, and are given only where an element's atoms differ by 0.05 e or more.", "A Bader charge is not an oxidation state: in a salt it's usually smaller, and in an alloy it also counts how the atoms share the space.", "Our own script averages the atoms' charges, and gives any maximum of the density on a bond between two like atoms of a non-metal or metalloid to those atoms.", "The values leave out spin–orbit coupling."], "values": {"mean_charges_e": {"Li": 0.9, "Ta": 1.93, "Se": -0.94}, "charges_of_unlike_sites_e": {"Se1": -1.04, "Se2": -0.85, "Se3": -0.93}, "mean_basin_volumes_Å3": {"Li": 3.8, "Ta": 13.5, "Se": 33.4}}, "structure": {"cell": {"a": 16.657, "b": 3.599, "c": 8.131, "beta": 105.45}, "sites": [["Li", "2a", 0, 0, 0], ["Li", "2b", 0, 0.0035, 0.5], ["Ta", "4c", 0.1495, 0.4739, 0.819], ["Se", "4c", -0.0001, 0.4974, 0.2486], ["Se", "4c", 0.1741, 0.9999, 0.6165], ["Se", "4c", 0.1719, 0.007, 0.0627]], "relaxed_in": "r²SCAN", "starting_structure": "a calculated one from the Alexandria database"}, "ground_state": {"method": "r²SCAN", "program": "our DFT code", "energy_above_hull_meV_per_atom": 0, "magnetic_order": "none"}, "notes_on_the_results": {"notes": ["The remaining notes are on the crystal's structure and ground state.", "At its size, the gap in r²SCAN is typically 20 to 40% too narrow, by our tests, and can be under half the real one."]}, "run_times": {"this_property": ["Our DFT code, r²SCAN single point with Bader charges (10 atoms, 192 k-points): 73 s on 4 vCPUs (Intel Xeon)."]}}